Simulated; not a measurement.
{"formula": "Nb10Si7", "space_group": "P-31m", "property": "relaxed structure and formation energy", "method": {"name": "r²SCAN", "program": "dft", "known_error": "On alloys and other crystals with few anions or none in our tests, it missed measured formation enthalpies by 0.05 eV per atom and volumes by 1.5% on average. Its competing phases and elements may have used one too. Put on one zero, their energies agreed within 0.13 meV per atom in nine of ten, but about one magnetic run in fifty ended in another state."}, "notes": ["A learned potential took the relaxation's first steps, and DFT finished it. No distortion of lower symmetry was looked for, except any that an order of spins or orbitals brings, so the crystal may be unstable against one.", "The hull is built from a list of measured and predicted phases of these elements, in the same method. Most of those were relaxed by a learned potential and then loosely by DFT, which in a few left the potential's cell as it was.", "In our tests the cohesive energies of 22 transition metals missed by 0.4 eV per atom on average, and a compound carries its elements' errors in proportion.", "The states at the Fermi level are averaged over about 0.1 eV.", "A label such as Nb1 counts that element's sites, in the structure's order.", "The formation energy is relative to bcc Nb and diamond Si.", "Our list of phases has no other structure of this formula, so none was compared."], "values": {"formation_energy_eV_per_atom": -0.666, "energy_above_hull_meV_per_atom": 47, "cohesive_energy_eV_per_atom": 6.37, "band_gap_eV": 0.0, "states_at_fermi_level_per_eV_per_atom": 0.55, "unenhanced_sommerfeld_coefficient_mJ_per_K2_per_mol_of_atoms": 1.3, "density_g_per_cm3": 6.88, "volume_Å3_per_atom": 15.98, "magnetic_order": "none", "dimensions_of_bonding": 3, "is_polar": false, "nearest_neighbours_Å": {"Nb–Si": 2.46, "Nb–Nb": 2.66}, "neighbours": {"Nb1": "8 Nb (2 at 2.66 and 6 at 3.21 Å) and 6 Si at 2.71 Å", "Nb2": "8 Nb (2 at 2.66 and 6 at 3.13 Å) and 6 Si at 2.72 Å", "Nb3": "6 Si at 2.46 to 2.91 Å and 10 Nb at 3.13 to 3.48 Å", "Si1": "6 Nb at 2.46 Å [octahedron]", "Si2": "9 Nb at 2.66 to 2.91 Å"}, "shortest_distances_of_other_pairs_Å": {"Si–Si": 3.11}, "lowest_mixture_of_other_formulas": [{"formula": "Nb5Si3", "space_group": "I4/mcm", "share_of_atoms": 0.874, "formation_energy_eV_per_atom": -0.738, "structure_is_from": "the Materials Project"}, {"formula": "NbSi2", "space_group": "P6_422", "share_of_atoms": 0.126, "formation_energy_eV_per_atom": -0.535, "structure_is_from": "the Materials Project"}], "energy_above_that_mixture_meV_per_atom": 47}, "structure": {"cell": {"a": 7.682, "c": 5.315}, "sites": [["Nb", "2c", "1/3", "2/3", 0], ["Nb", "2d", "1/3", "2/3", 0.5], ["Nb", "6k", 0.2616, 0, 0.2664], ["Si", "1a", 0, 0, 0], ["Si", "6k", 0.3929, 0, 0.7518]], "relaxed_in": "r²SCAN", "before_relaxation": {"source": "a guess, made by putting other elements into another crystal's structure, and relaxing or resizing it with learned potentials", "space_group": "P-31m", "cell": {"a": 7.664, "c": 5.334}, "sites": [["Nb", "2c", "1/3", "2/3", 0], ["Nb", "2d", "1/3", "2/3", 0.5], ["Nb", "6k", 0.2612, 0, 0.2729], ["Si", "1a", 0, 0, 0], ["Si", "6k", 0.3938, 0, 0.753]]}}, "notes_on_the_results": {"notes": ["The relaxed crystal is itself among the listed phases, one built by analogy with a form of Nb₁₀Ge₇.", "No lower state came from starting with parallel or opposed spins."]}, "run_times": {"relaxation_and_ground_state": ["The learned potential PET-MAD, first guess at the structure, which DFT may not use (17 atoms): 13 s on 4 vCPUs (AMD EPYC).", "r²SCAN single point, 4 runs (17 atoms): from 12 s (175 k-points, light settings) to 22 s (45 k-points, spin-polarised) on 4 vCPUs (AMD EPYC), summing to 66 s.", "r²SCAN single point, 9 runs: from 9 s (17 atoms, 175 k-points, spin-polarised, light settings) to 33 s (34 atoms, 96 k-points, spin-polarised, light settings) on 16 vCPUs (AMD EPYC), summing to 2.4 min.", "r²SCAN relaxation (17 atoms, 175 k-points, 4 steps): 7 s on 16 vCPUs (AMD EPYC).", "r²SCAN single point with band energies (17 atoms, 200 k-points, bands at 120 k-points): 14 s on 16 vCPUs (AMD EPYC).", "Together these used 50 vCPU-minutes."]}}